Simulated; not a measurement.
{"formula": "Au6In", "space_group": "R-3", "property": "optical response and colour of a metal", "method": {"name": "r²SCAN", "program": "dft", "known_error": "In our tests on 21 metals, its reflectance near 633 nm missed the measured one by 4 percentage points in the median, but by 19 to 28 in copper, TiN and AuAl₂, and in an earlier test by 38 in VN."}, "notes": ["The spectrum is that of independent particles, without local fields or spin–orbit coupling. The free electrons' damping isn't calculated, but taken as 0.1 eV. The transitions between bands are smeared by 0.1 eV, and their lifetimes, which would smooth peaks and dips, are left out.", "A reflectance is a flat surface's at normal incidence, and the colour is that of its mirror reflection in daylight. They and ε are means over polarisations. The film is free-standing and has that mean ε, and the sunlight is AM1.5G. The sphere is far smaller than the wavelength, and a value for a range is a mean over photon energy.", "r²SCAN puts the filled d bands of Au too high, so any transitions from them begin too low, in a true metal by some tenths of an eV.", "The lowest plasmon is taken as the first energy at which ε₁ rises through zero with an ε₂ under 2, or under 5 if that zero is sharp."], "values": {"unscreened_plasma_energy_of_free_electrons_eV": 8.24, "polarisation_of_plasmon_and_onset": "none, as they are those of the mean ε", "lowest_plasmon_eV": null, "interband_onset_eV": null, "reflectance_percent": {"450 nm": 52, "550 nm": 67, "633 nm": 82, "650 nm": 84}, "permittivity_at_633_nm": {"ε1": -13, "ε2": 5.7}, "interband_ε2": {"0.5 eV": 49, "0.75 eV": 22, "1 eV": 16, "1.25 eV": 9.4, "1.5 eV": 5.9, "2 eV": 4.9, "3 eV": 7.7, "5 eV": 5.1}, "plasmonic_quality_−ε1/ε2_at_633_nm": 2.3, "colour_CIELAB": {"L*": 86, "a*": 5, "b*": 15, "C*": 16}, "sunlight_absorbed_by_an_opaque_piece_percent": 20, "daylight_through_a_10_nm_film_percent": 46, "width_of_hyperbolic_range_eV": 0.0, "absorption_of_a_small_sphere_in_water_um2_per_um3": {"400 to 700 nm": 28, "700 to 1350 nm": 1.5}, "mean_interband_ε2_from_800_to_2500_nm": 17}, "structure": {"cell": {"a": 12.315, "c": 2.914}, "sites": [["Au", "18f", 0.0524, 0.2421, 0.6324], ["In", "3a", 0, 0, 0]], "relaxed_in": "r²SCAN", "starting_structure": "a calculated one from the Alexandria database"}, "ground_state": {"method": "r²SCAN", "program": "dft", "energy_above_hull_meV_per_atom": 66, "magnetic_order": "none"}, "notes_on_the_results": {"notes": ["The free electrons' plasma energy is 8.24 eV (8.3 across c and 8.2 along c). The mean ε₁ first rises through zero at 4.79 eV, but with an ε₂ of 5.2 that is too damped to count as a plasmon. The mean ε has no plasmon up to 22 eV.", "Up to 8 eV, the mean ε₂ of the transitions between bands has a local peak of 7.7 at 3.0 eV. It is already over 1 at 0.3 eV, the lowest energy that is looked at, so no onset is given.", "At 633 nm, depending on the polarisation, it reflects 81% across c and 84% along c, a contrast of 3 points.", "The absorption of a small sphere of it in water has no strong, clear peak between 0.5 and 5 eV, but rises to 69 μm² per μm³ by 5 eV. The sphere's plasmon needs ε₁ near −3.5 and a small ε₂.", "From 4.48 eV to 4.98 eV, ε₁ is negative for one polarisation and positive for another. But to count as hyperbolic it has to be larger in size than ε₂ in both, and no such range is 0.05 eV wide. Within that stretch it comes nearest at 4.70 eV, where ε is −0.28 + 5.3i across c and 0.26 + 5.0i along c."]}, "run_times": {"this_property": ["r²SCAN single point with independent-particle optics (7 atoms, 540 k-points, 104 bands, k·p interpolation between the k-points): 93 s on 4 vCPUs (AMD EPYC)."]}}